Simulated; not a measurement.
{"formula": "Fr2NaAcBr6", "space_group": "Fm-3m", "property": "refractive index and optical absorption", "method": {"name": "r²SCAN+rVV10 by independent particles, moved to HSE06's gap, without excitons, local fields, phonons or spin–orbit coupling", "program": "dft", "known_error": "In our tests on 54 crystals with direct gaps over 1.2 eV, it missed the refractive index measured below the gap by 3% on average, while Abbe numbers were about a quarter too high, and absorption near the edge was often only half the measured."}, "notes": ["The onsets rest on HSE06's gap, which is too narrow in such halides, and leave out excitons, which lower a real edge and so take back part of that error. In our tests on five, that gap lay from 1.5 eV under the measured edge of absorption to 0.3 above it.", "The remaining notes are on the crystal's structure and ground state.", "Nearly all the compounds of Fr from which the hull is built are copies of like elements' compounds, so a missing competing phase is likelier than usual.", "The gap of a halide in r²SCAN+rVV10 is typically 25 to 35% too narrow, by our tests."], "caution": "Some of these results are doubtful; see the notes after them.", "structure": {"cell": {"a": 11.659}, "sites": [["Fr", "8c", 0.25, 0.25, 0.25], ["Na", "4a", 0, 0, 0], ["Ac", "4b", 0.5, 0.5, 0.5], ["Br", "24e", 0.2437, 0, 0]], "relaxed_in": "r²SCAN+rVV10", "starting_structure": "a guess, made by putting other elements into another crystal's structure, with its cell estimated from like compounds, by learned potentials and a fit to DFT's volumes"}, "values": {"refractive_index_at_long_wavelengths": 1.74, "electronic_permittivity": 3.04, "refractive_index_at_589_nm": 1.78, "abbe_number": 34, "onset_of_direct_absorption_at_1_per_μm_eV": 5.54, "onset_above_band_gap_eV": 0.26, "onset_of_direct_absorption_at_10_per_μm_eV": 6.16, "direct_absorption_at_589_nm_per_μm": 0, "efficiency_of_an_ideal_solar_cell_0.5_μm_thick_by_direct_absorption_percent": 0.0}, "ground_state": {"method": "r²SCAN+rVV10", "program": "dft", "energy_above_hull_meV_per_atom": 33, "magnetic_order": "none"}, "notes_on_the_results": {"notes": ["Every transition is moved up by 0.55 eV, which makes the least direct gap 5.28 eV, as in HSE06. That is also its band gap.", "The transition across r²SCAN+rVV10's least direct gap, at Γ, is forbidden or nearly so: its Kane energy 2|p|²/m is under 0.01 eV. The first transition at that point whose mean Kane energy is 1 eV or more lies 0.24 eV higher.", "Up to 12 eV, the mean ε₂, smoothed by 0.1 eV, has peaks of 4.6 at 6.6 eV, 4.4 at 8.3 eV and 4.4 at 9.5 eV.", "Spin–orbit coupling, which is left out, narrows the least direct gap by 0.10 eV, and may move the onsets by as much."]}, "run_times": {"this_property": ["HSE06 single point with band energies (10 atoms, 16 k-points, bands at 2 k-points): 30 s on 16 vCPUs (Intel Xeon).", "r²SCAN+rVV10 single point with independent-particle optics, 2 runs (10 atoms, 4×4×4 k-mesh): 52 s (1 k-point for the optics, 48 empty bands) and 5.0 min (79 empty bands, k·p interpolation between the k-points) on 4 vCPUs (Intel Xeon).", "Together these used 31 vCPU-minutes."]}}